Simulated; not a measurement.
{"formula": "NaPt2Se3", "space_group": "P6_3mc", "property": "band gap", "method": {"name": "HSE06, without phonons or spin–orbit coupling, but for the values that name the coupling", "program": "dft", "known_error": "In our tests on nine compounds of Pd, Pt or Ir without moments, none an oxide, fluoride or chloride, HSE06 missed the measured gap by 0.3 eV on average, either way."}, "notes": ["HSE06's band edges were sought on its k-mesh, at points where the ground state's bands lie at or near their edges, and where its own levels pointed to a narrower gap. So a place that symmetry doesn't fix is usually taken from those bands, and is only rough.", "The change that spin–orbit coupling makes to the gap is from HSE06 made self-consistent with it.", "HSE06's band edges weren't searched for again with the coupling, so its gap with that may really be narrower.", "Coordinates of k are in the reciprocal axes of the conventional cell."], "caution": "The crystal's structure or ground state is in some doubt; see the notes after the results.", "structure": {"cell": {"a": 7.418, "c": 11.555}, "sites": [["Na", "2a", 0, 0, 0], ["Na", "2b", "1/3", "2/3", 0.1216], ["Pt", "2b", "1/3", "2/3", 0.8066], ["Pt", "6c", 0.1659, 0.8341, 0.314], ["Se", "6c", 0.16, 0.84, 0.7034], ["Se", "6c", 0.4988, 0.5012, 0.4194]], "relaxed_in": "r²SCAN", "starting_structure": "a calculated one from the Materials Project"}, "values": {"band_gap_eV": 1.68, "gap_type": "indirect, but nearly direct", "valence_top_at": "near k = (0.25, 0.25, 0)", "conduction_bottom_at": "M", "least_direct_gap_eV": 1.7, "least_direct_gap_at": "M", "band_gap_with_spin_orbit_eV": 1.54, "gap_type_with_spin_orbit": "indirect", "least_direct_gap_with_spin_orbit_eV": 1.57}, "ground_state": {"method": "r²SCAN", "program": "dft", "energy_above_hull_meV_per_atom": 0, "band_gap_eV": 1.18, "band_gap_with_spin_orbit_eV": 1.03, "magnetic_order": "none"}, "notes_on_the_results": {"notes": ["At their nearest, the two edges' k-points lie 0.24 Å⁻¹ apart.", "The remaining notes are on the crystal's structure and ground state.", "The ground state's band edges weren't searched for again with spin–orbit coupling, so its gap with that may be too wide."]}, "run_times": {"this_property": ["HSE06 single point with band energies (24 atoms, 48 k-points, bands at 4 k-points): 80 s on 32 vCPUs (AMD EPYC).", "HSE06 single point with band energies (24 atoms, 18 k-points, bands at 3 k-points): 99 s on 16 vCPUs (AMD EPYC).", "HSE06+SOC single point with band energies (24 atoms, 18 k-points, bands at 3 k-points): 13 min on 32 vCPUs (AMD EPYC).", "Together these used 7.9 vCPU-hours."]}}